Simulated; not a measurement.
{"formula": "ZrCu3Ge2", "space_group": "C2/m", "property": "electric field gradients and quadrupole couplings", "method": {"name": "r²SCAN", "program": "dft", "known_error": "In our tests on 74 crystals, 83 quadrupole couplings of various elements lay typically 10% from the measured ones, and within 25% four times in five, though small ones can be far off."}, "notes": ["The gradients are for atoms at rest. Vzz is the tensor's principal value of largest size. A coupling is the size of eQVzz/h, for the isotope's tabulated quadrupole moment Q (Stone, IAEA, INDC(NDS)-0833, 2021). A site's number counts its element's sites in the structure's order."], "caution": "Some of these results are doubtful; see the notes after them.", "values": {"sites": {"Zr": {"Vzz_1e21_V_per_m2": 2.63, "asymmetry": 0.19, "isotope": "91Zr", "quadrupole_coupling_size_MHz": 11.2, "highest_NQR_line_MHz": 3.34}, "Cu1": {"Vzz_1e21_V_per_m2": -0.64, "asymmetry": 0.46, "Vzz_axis": "along c", "isotope": "63Cu", "quadrupole_coupling_size_MHz": 3.39, "highest_NQR_line_MHz": 1.76}, "Cu2": {"Vzz_1e21_V_per_m2": 1.2, "asymmetry": 0.07, "Vzz_axis": "at 36° to its shortest bond (to Ge)", "isotope": "63Cu", "quadrupole_coupling_size_MHz": 6.37, "highest_NQR_line_MHz": 3.19}, "Cu3": {"Vzz_1e21_V_per_m2": 2.03, "asymmetry": 0.74, "Vzz_axis": "at 70° to its shortest bond (to Ge)", "isotope": "63Cu", "quadrupole_coupling_size_MHz": 10.8, "highest_NQR_line_MHz": 5.88}, "Ge1": {"Vzz_1e21_V_per_m2": 1.53, "asymmetry": 0.87, "isotope": "73Ge", "quadrupole_coupling_size_MHz": 7.27, "highest_NQR_line_MHz": 1.13}, "Ge2": {"Vzz_1e21_V_per_m2": 5.87, "asymmetry": 0.42, "isotope": "73Ge", "quadrupole_coupling_size_MHz": 27.8, "highest_NQR_line_MHz": 4.57}}}, "structure": {"cell": {"a": 14.483, "b": 3.853, "c": 7.151, "beta": 116.81}, "sites": [["Zr", "4i", 0.142, 0, 0.0614], ["Cu", "4i", 0.0472, 0, 0.3922], ["Cu", "4i", 0.3087, 0, 0.5326], ["Cu", "4i", 0.4009, 0, 0.3129], ["Ge", "4i", 0.2058, 0, 0.7278], ["Ge", "4i", 0.4787, 0, 0.8189]], "relaxed_in": "r²SCAN", "starting_structure": "a calculated one from the Alexandria database"}, "ground_state": {"method": "r²SCAN", "program": "dft", "energy_above_hull_meV_per_atom": 61, "magnetic_order": "none"}, "notes_on_the_results": {"notes": ["By Löwdin's projections, Cu1's d orbitals hold 9.74 electrons, and dxy + dx²−y² − (dxz + dyz)/2 − dz² is +0.01, with z along the axis of Vzz; Cu2's d orbitals hold 9.73 electrons, and dxy + dx²−y² − (dxz + dyz)/2 − dz² is +0.03, with z along the axis of Vzz; Cu3's d orbitals hold 9.73 electrons, and dxy + dx²−y² − (dxz + dyz)/2 − dz² is −0.03, with z along the axis of Vzz. These counts move charge from anions to cations, so they compare only between sites with like neighbours, and to about 0.03 electron. A positive imbalance makes Vzz more positive, but uneven p orbitals, which aren't counted, often outweigh it.", "At Zr, Ge1 and Ge2, a coarser mesh of k-points may change the gradient by up to a quarter, or by 0.04 × 10²¹ V/m² where it is small.", "Where the asymmetry is near 1, Vzz's sign and axis say little."]}, "run_times": {"this_property": ["r²SCAN single point with electric field gradients, 2 runs (12 atoms): 17 s (512 k-points) and 32 s (1,080 k-points) on 16 vCPUs (AMD EPYC).", "r²SCAN single point (12 atoms, 512 k-points): 41 s on 16 vCPUs (Intel Xeon).", "Together these used 24 vCPU-minutes."]}}